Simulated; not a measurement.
{"formula": "Hf4MnCo3", "space_group": "Pmmm", "property": "Bader charges", "method": {"name": "r²SCAN, with Bader's analysis of the density", "program": "our DFT code", "known_error": "In our tests on over 100 crystals, our DFT code's and VASP's mean charges of an element differed by 0.01 e in the median, and by about 0.3 e at most, in perchlorates, where our DFT code's match a calculation with all the electrons."}, "notes": ["Sites are numbered by element in the order of the structure's list, and are given only where an element's atoms differ by 0.05 e or more.", "A Bader charge is not an oxidation state: in a salt it's usually smaller, and in an alloy it also counts how the atoms share the space.", "Our own script averages the atoms' charges, and gives any maximum of the density on a bond between two like atoms of a non-metal or metalloid to those atoms.", "Electrons between the atoms, as in an electride, count as an atom's unless the density has a maximum there.", "The values leave out spin–orbit coupling.", "The remaining notes are on the crystal's structure and ground state.", "r²SCAN puts the magnetic metals Cr, Fe and Co too low in energy beside many of their compounds, so one that has been made can seem unstable, most of all where that element is among its competing phases.", "r²SCAN can give a metal moments that are too large, or that the real one lacks, and can choose the wrong order."], "structure": {"cell": {"a": 3.157, "b": 4.472, "c": 8.922}, "sites": [["Hf", "1a", 0, 0, 0], ["Hf", "1c", 0, 0, 0.5], ["Hf", "2r", 0, 0.5, 0.2451], ["Mn", "1f", 0.5, 0.5, 0], ["Co", "1h", 0.5, 0.5, 0.5], ["Co", "2s", 0.5, 0, 0.2502]], "relaxed_in": "r²SCAN", "starting_structure": "a calculated one from the Alexandria database"}, "values": {"mean_charges_e": {"Hf": 1.31, "Mn": -1.2, "Co": -1.35}, "charges_of_unlike_sites_e": {"Hf1": 1.27, "Hf2": 1.38, "Hf3": 1.3, "Co1": -1.28, "Co2": -1.38}, "mean_basin_volumes_Å3": {"Hf": 14.1, "Mn": 17.0, "Co": 17.6}}, "ground_state": {"method": "r²SCAN", "program": "our DFT code", "energy_above_hull_meV_per_atom": 38, "magnetic_order": "ferromagnetic"}, "run_times": {"this_property": ["Our DFT code, r²SCAN single point with Bader charges (8 atoms, 704 k-points, spin-polarised): 68 s on 16 vCPUs (AMD EPYC)."]}}